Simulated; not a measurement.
{"fragment": "CHCCH", "formula": "C3H2", "face": "Rh(100)", "about": "Part of a network of reactions for the thermal atomic layer deposition of Rh on itself. The slab was cut from the crystal at rev-vdW-DF2's lattice (a = 3.811 Å), and is 7.6 Å thick, with its lowest 60% of atoms held. In rev-vdW-DF2 its surface energy is 14% above that of the lowest face that was tried, (111). In rev-vdW-DF2's tests of this slab with Cl, CO and an adatom, a finer k-mesh than the energies' moved an energy of adsorption by up to 0.01 eV (0.6%), a wider cell (where the site was the same) by 0.007 eV (0.4%), and more held layers by 0.02 eV (1.1%), where the percentages are of those energies' mean size.", "method": "Plane-wave PAW DFT. rev-vdW-DF2 made the structures and vibrations, from starts that learned potentials proposed, and r²SCAN+rVV10, optB88-vdW and RPBE are single points on those structures. optB88-vdW is close kin to rev-vdW-DF2, so their agreement shows little, and RPBE has no dispersion, so it binds large fragments too weakly. A star marks what is adsorbed. Each fragment is alone in its cell on a clean face, where a film that grows is crowded and rough. Energies are electronic, with no zero-point energy unless they say so. The slab is Rh80, with its lowest 48 atoms held, in a cell of 1.16 nm² by 22.5 Å, with a dipole correction. Its k-mesh is 2×2 shifted for structures and 3×3 for energies, which are extrapolated from a Gaussian smearing of 0.2 eV. Each energy had a search for lower electronic states. rev-vdW-DF2's also tested for a magnet, and the other methods have spin only where it found one. Free molecules and solids were relaxed in rev-vdW-DF2 too, in cells and meshes of their own, and each method has one cutoff for them and the slab. Atoms count as bonded within 1.22 times the sum of their covalent radii plus 0.1 Å, and hollows of different stacking aren't told apart. Wavenumbers are with the slab held still, so by the reduced mass the stretch of a bond to one of its atoms is too low, by up to about half where that atom is much the lighter.", "search": "The learned potential PET-MAD relaxed 112 starts, which were made by docking it at random sites. It then tried 64 changes to the lowest. Another learned potential relaxed 144 more starts. DFT relaxed 2 of the proposed structures.", "known_errors": ["Against 9 binding energies of H, O and small molecules on Ru, Rh and Ir, derived from measurements, the mean absolute error was 0.33 eV (29% of the mean size) in rev-vdW-DF2, 0.49 (43%) in r²SCAN+rVV10, 0.33 (29%) in optB88-vdW and 0.29 (25%) in RPBE. In rev-vdW-DF2, all of them were too strong. RPBE's error is mostly that of NH₃ and two alkanes, which it binds too weakly or not at all. In rev-vdW-DF2, 7 differences between them of over 0.2 eV (0.61 on average) were 25% off, and 100% had the right sign. So rev-vdW-DF2 missed our pass mark (0.2 eV and 25%, with differences under 50% off and 85% right in sign). Trends between faces are barely tested. No measured case had a halogen, a precursor or a large ligand, or was on Mo or a compound.", "A random 75 early fragments were searched again, about three times as hard and from another seed. In rev-vdW-DF2 that found a state over 0.1 eV lower (3% of a mean formation energy) in 6 of them, by at most 0.8 eV. The larger ones among them had had about 50 to 65 starts on PET-MAD, where later ones have 112."], "first_starts_that_became_something_else_on_PET-MAD": {"CHCC* + H*": 7}, "formation_energy_eV": {"reaction": "3 CH4(g) → CHCCH* + 5 H2(g)", "rev-vdW-DF2": 2.81, "r²SCAN+rVV10": 3.04, "optB88-vdW": 2.92, "RPBE": 3.93, "range": "1.12 eV, 35% of their mean size (0.23 eV without RPBE)", "signs": "agree"}, "in_rev-vdW-DF2": {"bonded": "C to 2 Rh (×3)", "bonds_to_the_slab_Å": {"C1–Rh(s)": [2.08, 2.08], "C3–Rh(s)": [2.16, 2.16], "C4–Rh(s)": [2.05, 2.06]}, "own_bonds_Å": {"C1–H2": 1.09, "C1–C3": 1.35, "C3–C4": 1.39, "C4–H5": 1.1}, "bader_charge_e": -0.39, "bader_charges_e": {"C1": -0.16, "H2": 0.12, "C3": -0.28, "C4": -0.15, "H5": 0.09}, "work_function_eV": {"clean": 5.37, "with_it": 4.98}, "d_band_centre_of_the_bonded_atoms_when_clean_eV": -1.69, "largest_move_of_a_slab_atom_Å": 0.15, "wavenumbers_cm-1": "145 297 325 353 389 441 538 660 690 844 929 1000 1582 3017 3117", "structure_Å": "C1 0.00 0.00 1.68; H2 0.00 0.69 2.51; C3 0.00 -1.34 1.49; C4 0.00 -2.72 1.56; H5 0.00 -3.29 2.50; Rh(s) -1.36 -0.34 0.14; Rh(s) 1.36 -0.34 0.14; Rh(s) -1.36 -3.13 0.07; Rh(s) 1.36 -3.13 0.07"}, "run_times": ["a search for a fragment's poses with the learned potential PET-MAD (85 atoms): 485 s on 16 vCPUs (AMD EPYC).", "relaxations with a learned potential, and not DFT (85 atoms): 9 s on one shared H100.", "rev-vdW-DF2 relaxation of a slab, 3 runs (80 to 85 atoms): 67 to 510 s each on 16 vCPUs (AMD EPYC, Intel Xeon).", "rev-vdW-DF2 single point on a slab, with a search for lower electronic states, 3 runs (80 to 85 atoms): 26 to 531 s each on 16 vCPUs (AMD EPYC).", "r²SCAN+rVV10 single point on a slab, with a search for lower electronic states, 2 runs (80 to 85 atoms): 309 to 330 s each on 16 vCPUs (Intel Xeon).", "optB88-vdW single point on a slab, with a search for lower electronic states, 2 runs (80 to 85 atoms): 98 to 219 s each on 16 vCPUs (Intel Xeon).", "RPBE single point on a slab, with a search for lower electronic states, 2 runs (80 to 85 atoms): 41 to 57 s each on 16 vCPUs (Intel Xeon).", "rev-vdW-DF2 force constants of an adsorbate by finite differences in the DFT code (85 atoms): 1,306 s on 16 vCPUs (Intel Xeon)."]}